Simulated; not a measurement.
{"formula": "Ca2NiRhSb2", "space_group": "Ibam", "property": "Mössbauer parameters", "of": {"nucleus": "121Sb"}, "method": {"name": "r²SCAN", "program": "dft", "known_error": "In our tests its isomer shifts missed 16 measured ones by 0.5 mm/s on average, and its quadrupole couplings missed 83 measured ones of various elements, three of them Sb's, by 10% in the median."}, "notes": ["The parameters are for atoms at rest. Velocities are for the γ ray of 37.13 keV. The coupling is eQVzz, for the ground level's tabulated quadrupole moment Q of −543 mb (Stone, IAEA, INDC(NDS)-0833, 2021).", "The hyperfine field rests on the calculated magnetic order, leaves out its orbital and dipolar parts, and isn't given as a value. At Sb in Pd₂MnSb it was 15% too large (Phys. Rev. C 13, OSTI 7362589).", "The isomer shift is against InSb, from the density at the nucleus by a straight line that is fitted to the measured shifts of 16 sites. In our tests that line put InSb itself at +0.47 mm/s, and not at zero. How well it ranks similar crystals hasn't been tested.", "Spin–orbit coupling is left out, which can move the gradients at and beside Sb. In our tests it moved some heavy elements' by next to nothing, and Bi's in Bi₂Se₃ by over half.", "The gradients are those of the magnetic state, whose order, uneven filling of the orbitals or slight distortion can give a site a gradient or an asymmetry that the structure's symmetry forbids."], "caution": "The crystal's structure or ground state is in some doubt; see the notes after the results.", "values": {"sites": {"Sb": {"isomer_shift_mm_per_s": 1.84, "quadrupole_coupling_mm_per_s": 1.93, "Vzz_1e21_V_per_m2": -4.41, "asymmetry": 0.38, "Vzz_axis": "at 44° to its shortest bond (to Ni)", "contact_hyperfine_field_T": null}}}, "structure": {"cell": {"a": 6.185, "b": 13.973, "c": 6.235}, "sites": [["Ca", "8j", 0.2401, 0.346, 0], ["Ni", "4a", 0, 0, 0.25], ["Rh", "4b", 0.5, 0, 0.25], ["Sb", "8j", 0.2353, 0.1059, 0]], "relaxed_in": "r²SCAN", "starting_structure": "a calculated one from the Alexandria database"}, "ground_state": {"method": "r²SCAN", "program": "dft", "energy_above_hull_meV_per_atom": 75, "magnetic_order": "antiferromagnetic", "kind_of_order_is_decided_in_this_method": false}, "notes_on_the_results": {"notes": ["At Sb the calculation gives a contact hyperfine field of size 6.3 T.", "By Löwdin's projections, Sb's valence shell holds 1.55 s and 3.89 p electrons, of which the p orbital along the axis of Vzz holds 1.35 electrons, and the two across it 1.27 each on average. These counts move charge from anions to cations, so they compare only between sites with like neighbours, and to about 0.03 electron. In our tests an imbalance of under 0.2 electron followed the gradient poorly. In a few test crystals an s electron was worth about −19 mm/s of shift, and a p electron +1.", "The remaining notes are on the crystal's structure and ground state.", "The magnetic order is undecided, since the lowest states are too close to rank with confidence. DFT often gives a metal weak moments that the real one lacks, so this one's may not be real."]}, "run_times": {"this_property": ["r²SCAN single point with electric field gradients, 2 runs (24 atoms, spin-polarised): 51 s (168 k-points) and 66 s (360 k-points) on 16 vCPUs (AMD EPYC).", "r²SCAN single point (24 atoms, 240 k-points, spin-polarised): 73 s on 16 vCPUs (AMD EPYC).", "Together these used 51 vCPU-minutes."]}}